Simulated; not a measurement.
{"formula": "Mg6Ag10In", "space_group": "P-31m", "property": "optical response and colour of a metal", "method": {"name": "r²SCAN", "program": "dft", "known_error": "In our tests on 21 metals, its reflectance near 633 nm missed the measured one by 4 percentage points in the median, but by 19 to 28 in copper, TiN and AuAl₂, and in an earlier test by 38 in VN."}, "notes": ["The spectrum is that of independent particles, without local fields or spin–orbit coupling. The free electrons' damping isn't calculated, but taken as 0.1 eV. The transitions between bands are smeared by 0.1 eV, and their lifetimes, which would smooth peaks and dips, are left out.", "A reflectance is a flat surface's at normal incidence, and the colour is that of its mirror reflection in daylight. They and ε are means over polarisations. The film is free-standing and has that mean ε, and the sunlight is AM1.5G. The sphere is far smaller than the wavelength, and a value for a range is a mean over photon energy. The dip is the lowest clear local minimum from 390 to 750 nm, and its place is only rough.", "r²SCAN puts the filled d bands of Ag too high, so any transitions from them begin too low, in a true metal by some tenths of an eV.", "The lowest plasmon is taken as the first energy at which ε₁ rises through zero with an ε₂ under 2, or under 5 if that zero is sharp. The strongest peak of energy loss can lie far higher. Over 8 eV ε₁ often grazes zero, so the plasmon can be many eV wide, and another zero could have counted. Its energy hasn't been tested against measurement."], "values": {"unscreened_plasma_energy_of_free_electrons_eV": 6.77, "least_unscreened_plasma_energy_over_polarisations_eV": 6.68, "polarisation_of_plasmon_and_onset": "none, as they are those of the mean ε", "lowest_plasmon_eV": 8.07, "interband_onset_eV": null, "reflectance_percent": {"450 nm": 79, "550 nm": 72, "633 nm": 74, "650 nm": 75}, "permittivity_at_633_nm": {"ε1": -14, "ε2": 12}, "dip_in_reflectance": {"wavelength_nm": 550, "reflectance_percent": 72}, "interband_ε2": {"0.5 eV": 112, "0.75 eV": 49, "1 eV": 24, "1.25 eV": 16, "1.5 eV": 11, "2 eV": 12, "3 eV": 4.4, "5 eV": 2.6}, "plasmonic_quality_−ε1/ε2_at_633_nm": 1.2, "colour_CIELAB": {"L*": 88, "a*": 2, "b*": -4, "C*": 5}, "sunlight_absorbed_by_an_opaque_piece_percent": 18, "daylight_through_a_10_nm_film_percent": 27, "width_of_hyperbolic_range_eV": 0.0, "absorption_of_a_small_sphere_in_water_um2_per_um3": {"400 to 700 nm": 15, "700 to 1350 nm": 2.1}, "mean_interband_ε2_from_800_to_2500_nm": 36}, "structure": {"cell": {"a": 8.012, "c": 5.643}, "sites": [["Mg", "6k", 0.3613, 0, 0.191], ["Ag", "2c", "1/3", "2/3", 0], ["Ag", "2d", "1/3", "2/3", 0.5], ["Ag", "6k", 0.2963, 0, 0.6718], ["In", "1a", 0, 0, 0]], "relaxed_in": "r²SCAN", "starting_structure": "a calculated one from the Alexandria database"}, "ground_state": {"method": "r²SCAN", "program": "dft", "energy_above_hull_meV_per_atom": 66, "magnetic_order": "none"}, "notes_on_the_results": {"notes": ["The free electrons' plasma energy is 6.77 eV (6.7 across c and 6.9 along c). With the transitions between bands, the lowest plasmon lies at 8.07 eV, where the mean ε₁ rises through zero and ε₂, with the free electrons' part, is 1.4.", "The mean ε₂ of the transitions between bands is already over 1 at 0.3 eV, the lowest energy that is looked at, so no onset is given. A clear window, in which it stays under 1 just above the plasmon, is looked for only where the plasmon lies under 5 eV.", "At 633 nm, depending on the polarisation, it reflects 72% across c and 77% along c, a contrast of 5 points.", "The absorption of a small sphere of it in water has no strong, clear peak between 0.5 and 5 eV, but rises to 162 μm² per μm³ by 5 eV. The sphere's plasmon needs ε₁ near −3.5 and a small ε₂."]}, "run_times": {"this_property": ["r²SCAN single point with independent-particle optics (17 atoms, 288 k-points, 226 bands, k·p interpolation between the k-points): 2.0 min on 16 vCPUs (AMD EPYC)."]}}